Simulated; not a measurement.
{"title": "Selective deposition: Ru(EtCp)₂ [bis(ethylcyclopentadienyl)ruthenium] on a layer of the inhibitor SiMe₂Cl₂ [dichlorodimethylsilane] on bare TiN(100)", "layer": {"each_molecule_binds_by": "SiMe₂Cl₂ → SiC₂H₆Cl* + Cl*", "molecules_in_the_full_cell": 3, "molecules_per_nm2": 1.7, "note": "The layer is taken as given here, whether or not it would form and last at a process's temperature."}, "notation": "A star marks what is bound to the surface, and an inhibitor's group is written as its formula in square brackets.", "series": [{"series": "Selective deposition: Ru(EtCp)₂ [bis(ethylcyclopentadienyl)ruthenium] on a layer of SiMe₂Cl₂ [dichlorodimethylsilane] on each surface", "what_changes": "the surface"}, {"series": "Selective deposition: each precursor on a layer of SiMe₂Cl₂ [dichlorodimethylsilane] on bare TiN(100)", "what_changes": "the precursor"}, {"series": "Selective deposition: Ru(EtCp)₂ [bis(ethylcyclopentadienyl)ruthenium] on a layer of each inhibitor on bare TiN(100)", "what_changes": "the inhibitor"}], "method": {"slab": "The slab was cut from the bulk crystal, with 4 atomic layers. The lowest 2 are held at the bulk's places. Its pattern was then repeated in a wider cell. Learned potentials proposed the layer's packing. For this record DFT relaxed all but the 80 held atoms of the slab's 193 (Ti₈₀Si₃C₆H₁₈N₈₀Cl₆), in a periodic cell of 13.36 by 13.36 Å at 90° (1.78 nm²) that is 30 Å high. Those atoms and that height are the full layer's.", "dft": "Plane-wave PAW DFT, with a cutoff of 510 eV (around which the plane waves fade out), a 2×2 mesh of k-points shifted from Γ by 0.5 and 0.5 of a step, Gaussian smearing of 0.2 eV and a dipole correction. Each gas is one molecule in a box, at the same cutoff. Structures were converged on r²SCAN+rVV10's own forces, to 0.05 eV/Å, or at worst 0.1, unless a doubt says otherwise, by our optimiser, in which a learned potential only chooses the next point. Each energy is then a single point with a search for lower electronic states, magnetic ones included. The values in optB88-vdW and rev-vdW-DF2 are such single points on r²SCAN+rVV10's structures, and not those methods' own minima or saddles.", "search": "The structures were proposed by the potential PET-MAD (PET-MAD-S 1.6, learned from r²SCAN without spin), with D3(BJ) added. For binding, the whole precursor was dropped on the layer from up to 24 starts, and the lowest were briefly annealed with the layer. A reaction's own start counts as bound too, unless the potential's way in to it has a hump that would hinder it. A lower start behind such a hump is noted, or listed as a reaction if it binds by over 1.8 eV. Each search's energies count from the lowest, in DFT, of a few forms of the layer alone, among them any lower one that it had itself made. These reactions were searched, unless a note says otherwise: the sort that is fastest on the clean face and up to two others, at the roomiest places that the layer leaves, and the likeliest of a few sorts of attack on the inhibitor. For each, the precursor was lowered into the layer from up to 24 starts, held with its bonds half made, and annealed. The lowest structures were climbed to saddles, or scanned along those bonds. Where the top was low, the precursor was also drawn back out by stages, to look for a higher point on its way in. DFT then converged the best path's top and its products, but didn't follow the path between them. A saddle has a negative curvature in DFT along the reacting bonds, and may have soft unstable motions besides. Where none was reached, the top is a structure that springs held, without the springs' energy, which can lie above or below the true saddle. Where the way in has a top too, the values are for the one whose free energy at 500 K is estimated to be higher, and each rate takes whichever is higher by its own method and temperature. A second learned potential also annealed some of the best structures, and its structure is used where DFT found that clearly lower. A lower pose or path, or another reaction altogether, may exist.", "states": "All of these are r²SCAN+rVV10's, unless a key names another method. An atom's number is its place in the cell, and a bonded neighbour is any atom within about 1.3 times the sum of the covalent radii, which at a saddle can be a mere contact. Energies count from the surface before the step, with any arriving gas far away. The dipole is the whole cell's, and is positive where its positive end is on top. The room above a site is the mean distance to the inhibitors' nearest heavy atom from points 1.5, 3 and 4.5 Å above it, each counted up to 6 Å. Positions are those of the precursor and the atoms that hold it, with the vacuum along +z.", "rates": "Rates are by transition-state theory, from each named method's energies on r²SCAN+rVV10's structures, with a value for each temperature. The spread is the range of the methods' logarithms. rev-vdW-DF2 and optB88-vdW are close kin, so their agreement shows little. Gases are ideal, with their translation, rigid rotation, symmetry number and spin. Estimated vibrations come from a rule of ours, which turns a gas's rigid motions into soft vibrations and is fitted to calculated ones, so their prefactors are only typical ones. On 919 calculated states, most of them outside that fit, it misses the free energy's thermal part by 12% on average (about 13-fold in a rate at 280 °C), and by far more with bulky ligands, so it's shifted to match a like calculated state where there is one. For a bulky precursor that is bonded or reacting on an insulator's layer, that shift instead comes from fits of ours to how tightly its structure is held, made on about 4,000 calculated states. With each face left out in turn, they miss those states' thermal part by 5% on average (about threefold in a rate at 250 °C). They're less sure in the most crowded states, and at a top that is no saddle. On a conductor's layer the same fits are used, and are less sure, since they were made on insulators. They're corrected there by half of their mean miss on the clean face, for that precursor or else for others. Every site is taken to cover 0.2 nm², to match the calculated one, to ignore its neighbours and to trap each molecule that strikes it while it's empty. Desorption follows from that by detailed balance. “At once” marks a constant over kT/h, about 10¹³ s⁻¹, where this theory fails and no spread is given. A reaction's rate is how fast an unreacted site is converted for good, if that were its only reaction. A product can fall back until its by-product leaves, or until a further step uses it up, which is assumed to take a second. Only the time that a site spends unreacted is counted, so a rate can exceed that step's. The rate includes the wait for a molecule, so it can't exceed the collisions, and methods that all reach that limit may still differ on the barrier. Tunnelling, other conformers and a weakly bound molecule's free gliding are left out, so the spread isn't the whole error. These are single steps on an ideal face, and not rates of growth."}, "known_errors": ["This method's transition states missed our check against measurements: r²SCAN+rVV10 put 18 of 19, mostly of small molecules on silicon and metals, lower against the gas than experiments do, and was off by 0.38 eV on average (76% of their mean size, or 3.7 decades in a rate at 250 °C), and rev-vdW-DF2 by 0.30 eV (59%). A second check judged r²SCAN+rVV10's mean errors by pass marks that we fixed beforehand. Its measurements are mostly of small molecules, and its desorptions mostly of weakly bound ones, near 200 K. The 55 free-energy barriers to desorption from metals were 22% off, mostly too high, which passes, but is no better than guessing one value for all (rev-vdW-DF2 was 30% off, mostly too low, and misses). Without Au and Ag r²SCAN+rVV10's error is 32%, which would miss. The 31 on bare oxides and graphite were 18% off, which passes (rev-vdW-DF2 was 29% off, and misses). The 20 prefactors of desorption were 1.5 decades off, mostly too high, which only just passes, but is no better than guessing one value for all. The 16 free-energy barriers to a first reaction on metals were 26% off, mostly too low, which misses (rev-vdW-DF2 was 26% off, mostly too low, and misses). The 14 free-energy barriers to a layer's decomposition on metals were 51% off, mostly too high, which misses, and is no better than guessing one value for all (rev-vdW-DF2 was 50% off, and misses). The worst was four times too high, in a perfect layer that left its fragments no free site, and 3 more layers gave no value. The 10 chances that a precursor reacts at a collision were 4.2 decades off, too high in 8, which misses, and is no better than guessing one value for all (rev-vdW-DF2 was 4.0 decades off, too high in 8, and misses). About half of those references are our estimates from the dose that saturates a face, whereas the calculation is for its best site. The 12 chances that H₂ or CH₄ reacts at a collision with a metal were 1.6 decades off, too high in 12, which passes (rev-vdW-DF2 was 1.0 decades off, too high in 10, and passes). The 43 full layers' densities were 27% off, which misses. On metals the outcome was right for 42 of 43 molecules that react on heating, and 18 of 27 that leave whole, which misses. Another 5 of its slowest cases hadn't ended. No rate was checked for a precursor of Mo, Ru or Hf, on a native oxide, or for any precursor on a layer.", "The layer is one packing in a small periodic cell, on an ideal slab, and a missing molecule repeats in every cell. A real layer has a range of gaps, and boundaries and dirt, and can spread aside to make room. A co-reactant can also change it, as by hydrolysing a silane's remaining ligands. So these numbers don't say whether a real film grows. No barrier in a layer has been checked against a measurement.", "Forty cases on layers were searched again, from another seed and with twice the effort. In r²SCAN+rVV10, 76 bound states moved by 0.06 eV on average (5% of the binding), and three were lower by 0.2 to 0.9 eV. 126 reactions' tops moved by 0.15 eV (13% of their mean distance from the gas's level): 12 were lower by 0.2 to 1.3 eV, and 14 higher by 0.2 to 1.0. So the fastest rate at 250 °C moved over a hundredfold on 17 of 75 faces. Both searches share their potentials and their rules for sites, and can miss the same path.", "Outside the rates, energies are electronic ones, extrapolated to no smearing, with no zero-point, thermal or entropy terms and no spin–orbit coupling. They hold for this slab and coverage, and the slab's size wasn't varied for this case.", "These are calculated steps on ideal slabs, and no forecast of whether or where a film grows, even where the methods agree. A rule that we built on such steps called 22 of 50 published cases of selective deposition rightly (44%), where always saying “no selectivity” gets 25."], "on_the_full_layer": {"the_layer_alone": {"room_above_the_roomiest_site_Å": 3.4, "work_function_eV": 3.69, "dipole_e_Å": -1.17}, "binding": {"value": {"quantity": "adsorption energy of the whole precursor, which is negative where it binds", "eV": {"r²SCAN+rVV10": -1.02, "optB88-vdW": -1.16, "rev-vdW-DF2": -0.83}, "agreement": "The slab's 3 methods with dispersion agree on the sign, and span 0.33 eV, or 32% of r²SCAN+rVV10's value."}, "held_by": "no bond or hydrogen bond, going by distances", "shortest_distances_Å": {"its C to the face's Ti": 3.43}, "height_of_its_Ru_above_the_undisturbed_layer's_highest_heavy_atom_Å": 2.2, "bader_charge_of_the_bound_molecule_e": -0.02}, "reactions": [{"sort": "scission of one of its C–H bonds on the face's metal atoms", "equation": "Ru(EtCp)₂ → C₁₄H₁₇Ru* + H*, by C–H scission, on the face's metal atoms", "outcome": "Its products didn't keep their bonds as DFT relaxed them."}, {"sort": "an attack at the Cl that anchors the inhibitor, with a ligand going to the face's Ti", "equation": "[Cl]* + Ru(EtCp)₂ → EtCp* + [Cl]Ru(EtCp)", "outcome": "Its products lie above any top that was found, so it rises to them.", "doubts": ["Some of these results are doubtful; see the notes after them."], "values": [{"quantity": "reaction energy with its last product in the gas, from the layer and the gas apart", "eV": {"r²SCAN+rVV10": 2.41, "optB88-vdW": 2.18, "rev-vdW-DF2": 2.36}, "agreement": "The slab's 3 methods with dispersion agree on the sign, and span 0.23 eV, or 10% of r²SCAN+rVV10's value."}], "states": [{"state": "the surface without what leaves", "energy_eV": 2.41, "lengths_Å": {"C195–Ti137": 2.52}, "bonded_neighbours_Å": {"Ti136": "N116 2.06, N154 2.07, N153 2.11, N141 2.14, N142 2.14", "C195": "H202 1.09, C201 1.43, C196 1.43, Ti137 2.52", "C196": "C199 1.41, C195 1.43, C197 1.50", "C199": "H208 1.08, C196 1.41, C200 1.42", "C200": "H209 1.09, C201 1.40, C199 1.42", "C201": "H210 1.08, C200 1.40, C195 1.43"}, "bader_charges_e": {"Ti136": 1.86, "C195": -0.24, "C196": -0.09, "C199": -0.17, "C200": -0.1, "C201": -0.11}, "work_function_eV": 3.52, "dipole_e_Å": -1.01}], "positions_Å": {"the surface without what leaves": "N116 6.68 6.68 10.24; Ti136 6.68 6.71 12.31; Ti137 9.35 7.98 12.34; N141 6.02 4.68 12.38; N142 8.70 5.99 12.27; N153 4.67 7.36 12.39; N154 7.35 8.67 12.25; C195 8.91 7.88 14.82; C196 7.96 6.81 14.89; C197 8.30 5.38 15.14; C198 8.20 5.01 16.63; C199 6.68 7.39 14.99; C200 6.83 8.81 15.09; C201 8.19 9.10 15.01; H202 9.98 7.75 15.00; H203 7.60 4.72 14.59; H204 9.31 5.15 14.79; H205 7.19 5.16 16.99; H206 8.87 5.65 17.21; H207 8.49 3.97 16.79; H208 5.77 6.84 15.14; H209 6.02 9.51 15.24; H210 8.67 10.07 15.12"}, "notes_on_the_results": {"doubts": ["The surface without what leaves was built afresh from the undisturbed layer, which gave a lower form than the search's own. No path to that form was searched.", "In that form its ligand is on a like atom near the one that its path reached.", "In the learned potential its products didn't keep the equation's bonds while they lay together on the surface, so only their energy apart is given."]}}], "not_searched": ["The clean face's reaction Ru(EtCp)₂ → Ru(EtCp)* + EtCp* wasn't searched here.", "The clean face's reaction Ru(EtCp)₂ → C₁₄H₁₇Ru* + H*, by C–H scission, with the H going to the face's N wasn't searched here."], "rates": {"celsius": [150, 250, 350], "gas_pressure_Pa": 10, "log10_collisions_with_a_site_per_second": [4.2, 4.1, 4.1], "the_whole_molecule": {"vibrations": "estimated", "entropy_of_adsorption_J_per_mol_K_at_250_C_and_1_bar": -198, "desorption": {"log10_prefactor_per_second_at_250_C": 18.2, "arrhenius_activation_energy_eV_at_250_C": {"r²SCAN+rVV10": 0.9, "rev-vdW-DF2": 0.71, "optB88-vdW": 1.05}, "log10_rate_constant_per_second": {"r²SCAN+rVV10": [7.5, 9.6, 10.9], "rev-vdW-DF2": [9.7, 11.4, 12.5], "optB88-vdW": [5.7, 8.1, 9.8], "spread": [4.0, 3.3, 2.7]}}, "log10_share_of_sites_taken_if_it_did_not_react": {"r²SCAN+rVV10": [-3.3, -5.4, -6.8], "rev-vdW-DF2": [-5.5, -7.2, -8.4], "optB88-vdW": [-1.6, -4.0, -5.7], "spread": [3.9, 3.2, 2.7]}}, "reactions": [{"equation": "[Cl]* + Ru(EtCp)₂ → EtCp* + [Cl]Ru(EtCp), where the inhibitor's group is in square brackets", "note": "Its energy rises all the way to its products, with no transition state.", "vibrations": "estimated", "log10_chance_that_a_colliding_molecule_reacts_before_it_leaves": {"r²SCAN+rVV10": [-30.1, -24.6, -20.9], "rev-vdW-DF2": [-29.5, -24.1, -20.4], "optB88-vdW": [-27.3, -22.3, -19.0], "spread": [2.8, 2.3, 1.9]}, "log10_rate_per_site_per_second": {"r²SCAN+rVV10": [-25.9, -20.5, -16.8], "rev-vdW-DF2": [-25.3, -20.0, -16.3], "optB88-vdW": [-23.1, -18.2, -14.9], "spread": [2.8, 2.3, 1.9]}}]}}, "on_the_layer_with_one_molecule_missing": {"the_layer_alone": {"room_above_the_roomiest_site_Å": 4.9, "work_function_eV": 3.52, "dipole_e_Å": -0.99}, "binding": {"value": {"quantity": "adsorption energy of the whole precursor, which is negative where it binds", "eV": {"r²SCAN+rVV10": -1.4, "optB88-vdW": -1.5, "rev-vdW-DF2": -1.2}, "agreement": "The slab's 3 methods with dispersion agree on the sign, and span 0.30 eV, or 21% of r²SCAN+rVV10's value."}, "held_by": "no bond or hydrogen bond, going by distances", "shortest_distances_Å": {"its C to the face's Ti": 2.89}, "height_of_its_Ru_above_the_undisturbed_layer's_highest_heavy_atom_Å": 1.6, "bader_charge_of_the_bound_molecule_e": -0.02}, "reactions": [{"sort": "scission of one of its C–H bonds at the face's N", "equation": "Ru(EtCp)₂ → C₁₄H₁₇Ru* + H*, by C–H scission, with the H going to the face's N"}, {"sort": "an attack at the Cl that anchors the inhibitor, with a ligand going to the face's Ti", "equation": "[Cl]* + Ru(EtCp)₂ → EtCp* + [Cl]Ru(EtCp)", "outcome": "DFT converged a saddle, which in the learned potential leads from the whole precursor to the products. On the way in between the inhibitors, the potential found no hump that lay above both its own top of the reaction and a level 1.1 eV under the gas.", "values": [{"quantity": "energy of the saddle, from the layer and the gas apart", "eV": {"r²SCAN+rVV10": 0.92, "optB88-vdW": 0.71, "rev-vdW-DF2": 1.1}, "agreement": "The slab's 3 methods with dispersion agree on the sign, and span 0.39 eV, or 42% of r²SCAN+rVV10's value."}, {"quantity": "barrier, from the bound precursor to the saddle", "eV": {"r²SCAN+rVV10": 2.31, "optB88-vdW": 2.21, "rev-vdW-DF2": 2.3}, "agreement": "The slab's 3 methods with dispersion span 0.10 eV, or 4% of r²SCAN+rVV10's value."}, {"quantity": "reaction energy with its last product in the gas, from the layer and the gas apart", "eV": {"r²SCAN+rVV10": 2.7, "optB88-vdW": 2.43, "rev-vdW-DF2": 2.65}, "agreement": "The slab's 3 methods with dispersion agree on the sign, and span 0.27 eV, or 10% of r²SCAN+rVV10's value."}], "states": [{"state": "the reaction's top", "energy_eV": 0.92, "lengths_Å": {"Ru183–Cl171": 2.79, "C184–Ti124": 2.57, "Ru183–C184": 2.42, "Ru183–C185": 2.72, "Ru183–C188": 2.9, "Ru183–C189": 2.62, "Ru183–C190": 2.35}, "height_of_its_Ru_above_the_undisturbed_layer's_highest_heavy_atom_Å": 1.5, "bonded_neighbours_Å": {"Ti124": "N104 2.08, N156 2.08, N157 2.11, N159 2.13, N160 2.15, C184 2.57", "Cl171": "Ti125 2.52, Ru183 2.79", "Ru183": "C200 2.08, C206 2.09, C204 2.10, C205 2.11, C201 2.12, C190 2.35, C184 2.42, Cl171 2.79", "C184": "H191 1.09, C190 1.43, C185 1.44, Ru183 2.42, Ti124 2.57", "C185": "C188 1.40, C184 1.44, C186 1.50", "C188": "H197 1.08, C185 1.40, C189 1.42", "C189": "H198 1.08, C190 1.41, C188 1.42", "C190": "H199 1.08, C189 1.41, C184 1.43, Ru183 2.35"}, "bader_charges_e": {"Ti124": 1.87, "Cl171": -0.72, "Ru183": 0.72, "C184": -0.3, "C185": -0.07, "C188": -0.07, "C189": -0.08, "C190": -0.16}, "work_function_eV": 3.03, "dipole_e_Å": -0.51}, {"state": "the surface without what leaves", "energy_eV": 2.7, "lengths_Å": {"C184–Ti124": 2.5}, "bonded_neighbours_Å": {"Ti124": "N157 2.17, N156 2.18, N160 2.20, N159 2.22, C189 2.35, C188 2.37, C190 2.44, C185 2.48, C184 2.50", "C184": "H191 1.08, C190 1.40, C185 1.41, Ti124 2.50", "C185": "C184 1.41, C188 1.42, C186 1.50, Ti124 2.48", "C188": "H197 1.08, C185 1.42, C189 1.42, Ti124 2.37", "C189": "H198 1.08, C190 1.41, C188 1.42, Ti124 2.35", "C190": "H199 1.08, C184 1.40, C189 1.41, Ti124 2.44"}, "bader_charges_e": {"Ti124": 1.89, "C184": -0.12, "C185": -0.11, "C188": -0.17, "C189": -0.16, "C190": -0.13}, "work_function_eV": 2.99, "dipole_e_Å": -0.46}], "notes_on_the_results": {"doubts": ["In the learned potential its products didn't keep the equation's bonds while they lay together on the surface, so only their energy apart is given."]}}], "not_searched": ["The clean face's reaction Ru(EtCp)₂ → Ru(EtCp)* + EtCp* wasn't searched here."], "rates": {"celsius": [150, 250, 350], "gas_pressure_Pa": 10, "log10_collisions_with_a_site_per_second": [4.2, 4.1, 4.1], "the_whole_molecule": {"vibrations": "estimated", "entropy_of_adsorption_J_per_mol_K_at_250_C_and_1_bar": -198, "desorption": {"log10_prefactor_per_second_at_250_C": 18.2, "arrhenius_activation_energy_eV_at_250_C": {"r²SCAN+rVV10": 1.28, "rev-vdW-DF2": 1.09, "optB88-vdW": 1.39}, "log10_rate_constant_per_second": {"r²SCAN+rVV10": [2.9, 5.9, 7.8], "rev-vdW-DF2": [5.3, 7.8, 9.4], "optB88-vdW": [1.7, 4.8, 7.0], "spread": [3.6, 3.0, 2.4]}}, "log10_share_of_sites_taken_if_it_did_not_react": {"r²SCAN+rVV10": [0.0, -1.7, -3.7], "rev-vdW-DF2": [-1.1, -3.6, -5.3], "optB88-vdW": [0.0, -0.8, -2.9], "spread": [1.1, 2.8, 2.4]}}, "reactions": [{"equation": "Ru(EtCp)₂ → C₁₄H₁₇Ru* + H*, by C–H scission, with the H going to the face's N"}, {"equation": "[Cl]* + Ru(EtCp)₂ → EtCp* + [Cl]Ru(EtCp), where the inhibitor's group is in square brackets", "vibrations": "estimated", "over_its_transition_state_from_the_bound_molecule": {"log10_prefactor_per_second_at_250_C": 13.5, "log10_rate_constant_per_second": {"r²SCAN+rVV10": [-13.3, -8.2, -4.7], "rev-vdW-DF2": [-13.2, -8.1, -4.6], "optB88-vdW": [-12.1, -7.2, -3.9], "spread": [1.2, 1.0, 0.8]}}, "log10_rate_per_site_per_second_if_it_were_the_only_reaction": {"r²SCAN+rVV10": [-30.6, -23.2, -19.1], "rev-vdW-DF2": [-28.8, -22.7, -18.7], "optB88-vdW": [-28.6, -20.7, -16.9], "spread": [2.0, 2.5, 2.2]}}]}}, "run_times": ["annealing of the layer with the learned potential PET-MAD and D3(BJ), 2 runs (182 to 193 atoms): 353 to 568 s each on 16 vCPUs (AMD EPYC, Intel Xeon).", "search for the precursor's poses on the layer with the learned potential PET-MAD and D3(BJ), 2 runs (215 to 226 atoms): 786 to 1,253 s each on 16 vCPUs (AMD EPYC, Intel Xeon).", "search for the precursor's reaction in the layer with the learned potential PET-MAD and D3(BJ), 4 runs (215 to 226 atoms): 1,956 to 5,162 s each on 16 vCPUs (AMD EPYC, Intel Xeon).", "r²SCAN+rVV10 relaxation of a molecule in the DFT code, with the learned potential PET-MAD choosing the steps (33 atoms): 253 s on 16 vCPUs (AMD EPYC).", "r²SCAN+rVV10 single point of a molecule in the DFT code, with a search for lower electronic states (33 atoms): 33 s on 16 vCPUs (AMD EPYC).", "r²SCAN+rVV10 relaxation, with the learned potential PET-MAD choosing the steps, 14 runs (182 to 226 atoms): 267 to 1,195 s each on 16 vCPUs (AMD EPYC, Intel Xeon).", "anneals by molecular dynamics, and relaxations with a learned potential, and not DFT, 6 runs (215 to 226 atoms): 122 to 207 s each on one shared H100.", "r²SCAN+rVV10 single point, with a search for lower electronic states, 11 runs (182 to 226 atoms): 1,042 to 4,433 s each on 16 vCPUs (AMD EPYC, Intel Xeon).", "r²SCAN+rVV10 held relaxation, with the learned potential PET-MAD choosing the steps, 3 runs (215 to 226 atoms): 359 to 615 s each on 16 vCPUs (Intel Xeon).", "r²SCAN+rVV10 relaxation of a molecule in the DFT code, with the learned potential PET-MAD choosing the steps, 2 runs (18 atoms): 118 to 292 s each on 8 vCPUs (Intel Xeon).", "r²SCAN+rVV10 single point of a molecule in the DFT code, with a search for lower electronic states, 2 runs (18 atoms): 199 to 278 s each on 8 vCPUs (Intel Xeon).", "rev-vdW-DF2 single point, with a search for lower electronic states, 11 runs (182 to 226 atoms): 396 to 1,854 s each on 16 vCPUs (AMD EPYC, Intel Xeon).", "optB88-vdW single point, with a search for lower electronic states, 11 runs (182 to 226 atoms): 771 to 2,300 s each on 16 vCPUs (AMD EPYC, Intel Xeon).", "rev-vdW-DF2 single point of a molecule in the DFT code, with a search for lower electronic states (33 atoms): 31 s on 16 vCPUs (Intel Xeon).", "optB88-vdW single point of a molecule in the DFT code, with a search for lower electronic states (33 atoms): 23 s on 16 vCPUs (AMD EPYC).", "rev-vdW-DF2 single point of a molecule in the DFT code, with a search for lower electronic states, 2 runs (18 atoms): 26 to 29 s each on 8 vCPUs (AMD EPYC).", "optB88-vdW single point of a molecule in the DFT code, with a search for lower electronic states, 2 runs (18 atoms): 26 to 38 s each on 8 vCPUs (AMD EPYC).", "r²SCAN+rVV10 search for a saddle in the DFT code, with the learned potential PET-MAD choosing the steps (215 atoms): 1,765 s on 16 vCPUs (Intel Xeon)."]}